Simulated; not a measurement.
{"series": "the step Si–Si + H₂ → Si–H + H–Si, at the O vacancy of amorphous SiO₂ in a stack of nitrided SiO₂ on Si(001), by its depth at interface 1, Si(001) under nitrided SiO₂", "what_changes": "its depth, and with it the local bonds and strain, which differ from site to site", "about": "These values are gathered from the members' own records, and the series may have further members that aren't given here. A pair of members is compared in the methods that have both. The methods disagree on it if two put it in opposite orders, each by more than any stated margin, and it's otherwise too close to tell if one is within that margin. Signs are counted likewise. A percentage is null where the mean size is within the margin. Agreement between methods doesn't show that they're right.", "quantities": [{"quantity": "the barrier from the start, in eV", "methods_and_checks": ["Plane-wave PAW DFT, with waves that fade out about a cutoff of 510 eV and end at 561, the one k-point (¼, ¼, ¼) and 0.01 eV of Gaussian smearing. A learned potential proposed each route, and r²SCAN and HSE06 each relaxed its ends and its elastic band, unless a member's note says otherwise. The other hybrids are single points on HSE06's path, and the other functionals on r²SCAN's. Each member has its own lowest route, so the partner atoms can differ, as well as what the series changes. A route has a start and an end. Each is this route's own local minimum, with the reactants or the products side by side, and their lowest form can lie well under it. A site alone was relaxed once from the clean stack's structure, with no search for lower forms. Against 10 measured activation energies of H₂'s reaction with dangling bonds and of the H's loss, with zero-point terms, HSE06 was 0.35 eV off on average (16% of their size). That missed our marks, but beat predicting no change between like cases. The others' mean misses were: HISS 0.36 eV (17%), r²SCAN 0.39 eV (18%). At the Si and Ge of a channel, its barriers counted from H₂ in the gas were on average 0.33 eV too low (21%), and its energies to free an H atom 0.48 eV too high (18%). Some of the measured barriers count from H₂ dissolved in the oxide, which could move that first error by 0.1 eV (6%) either way. Those are all in Si, SiGe, SiC or SiO₂, and no other material's, passivant's or step's energy was checked."], "members": [{"member": "at a depth of -1.1 Å (O202, which was bonded to two O and two Si)", "HSE06": 1.88, "HISS": 2.02, "r²SCAN": 1.8, "r²SCAN+rVV10": 1.81, "RPBE": 1.8}, {"member": "at a depth of 0.2 Å (O235, which was bonded to four O)", "note": "In HSE06 and r²SCAN the program warned that an end may lie above its minimum, which would make the barrier from it too low. In HSE06 the path passes a well of at least 0.20 eV, so it is more than one step, and only one of its tops was climbed. In HSE06 the path dips at least 0.11 eV under its start on that side of the top, so the barrier from that dip is higher.", "HSE06": 1.52, "HISS": 1.67, "r²SCAN": 1.46, "r²SCAN+rVV10": 1.47, "RPBE": 1.38}, {"member": "at a depth of 1.2 Å (O201, which was bonded to three O and one N)", "HSE06": 2.36, "HISS": 2.45, "r²SCAN": 2.33, "r²SCAN+rVV10": 2.34, "RPBE": 2.51}, {"member": "at a depth of 5.0 Å (O244, which was bonded to three O and one N)", "HSE06": 2.41, "HISS": 2.52, "r²SCAN": 2.36, "r²SCAN+rVV10": 2.36, "RPBE": 2.57}], "agreement": {"margin": 0.05, "all methods": {"on_each_member's_sign": {"agree": 4, "disagree": 0}, "on_each_pair's_order": {"agree": 5, "disagree": 0, "too_close_to_tell": 1}}, "HISS against HSE06": {"on_each_member's_sign": {"agree": 4, "disagree": 0}, "on_each_pair's_order": {"agree": 5, "disagree": 0, "too_close_to_tell": 1}, "mean_difference": 0.123, "mean_absolute_difference_as_percent_of_the_mean_size": 6.0, "mean_absolute_difference_in_changes_between_members_as_percent_of_their_mean_size": 6.7}, "r²SCAN against HSE06": {"on_each_member's_sign": {"agree": 4, "disagree": 0}, "on_each_pair's_order": {"agree": 5, "disagree": 0, "too_close_to_tell": 1}, "mean_difference": -0.055, "mean_absolute_difference_as_percent_of_the_mean_size": 2.7, "mean_absolute_difference_in_changes_between_members_as_percent_of_their_mean_size": 5.1}, "r²SCAN+rVV10 against HSE06": {"on_each_member's_sign": {"agree": 4, "disagree": 0}, "on_each_pair's_order": {"agree": 5, "disagree": 0, "too_close_to_tell": 1}, "mean_difference": -0.0475, "mean_absolute_difference_as_percent_of_the_mean_size": 2.3, "mean_absolute_difference_in_changes_between_members_as_percent_of_their_mean_size": 4.8}, "RPBE against HSE06": {"on_each_member's_sign": {"agree": 4, "disagree": 0}, "on_each_pair's_order": {"agree": 5, "disagree": 0, "too_close_to_tell": 1}, "mean_difference": 0.0225, "mean_absolute_difference_as_percent_of_the_mean_size": 6.5, "mean_absolute_difference_in_changes_between_members_as_percent_of_their_mean_size": 35.9}}}, {"quantity": "the reverse barrier, in eV", "methods_and_checks": ["Plane-wave PAW DFT, with waves that fade out about a cutoff of 510 eV and end at 561, the one k-point (¼, ¼, ¼) and 0.01 eV of Gaussian smearing. A learned potential proposed each route, and r²SCAN and HSE06 each relaxed its ends and its elastic band, unless a member's note says otherwise. The other hybrids are single points on HSE06's path, and the other functionals on r²SCAN's. Each member has its own lowest route, so the partner atoms can differ, as well as what the series changes. A route has a start and an end. Each is this route's own local minimum, with the reactants or the products side by side, and their lowest form can lie well under it. A site alone was relaxed once from the clean stack's structure, with no search for lower forms. Against 10 measured activation energies of H₂'s reaction with dangling bonds and of the H's loss, with zero-point terms, HSE06 was 0.35 eV off on average (16% of their size). That missed our marks, but beat predicting no change between like cases. The others' mean misses were: HISS 0.36 eV (17%), r²SCAN 0.39 eV (18%). At the Si and Ge of a channel, its barriers counted from H₂ in the gas were on average 0.33 eV too low (21%), and its energies to free an H atom 0.48 eV too high (18%). Some of the measured barriers count from H₂ dissolved in the oxide, which could move that first error by 0.1 eV (6%) either way. Those are all in Si, SiGe, SiC or SiO₂, and no other material's, passivant's or step's energy was checked."], "members": [{"member": "at a depth of -1.1 Å (O202, which was bonded to two O and two Si)", "HSE06": 1.72, "HISS": 1.99, "r²SCAN": 1.61, "r²SCAN+rVV10": 1.58, "RPBE": 1.44}, {"member": "at a depth of 0.2 Å (O235, which was bonded to four O)", "note": "In HSE06 and r²SCAN the program warned that an end may lie above its minimum, which would make the barrier from it too low. In HSE06 the path passes a well of at least 0.20 eV, so it is more than one step, and only one of its tops was climbed. In HSE06 the path dips at least 0.11 eV under its start on that side of the top, so the barrier from that dip is higher.", "HSE06": 1.87, "HISS": 2.14, "r²SCAN": 1.8, "r²SCAN+rVV10": 1.78, "RPBE": 1.58}, {"member": "at a depth of 1.2 Å (O201, which was bonded to three O and one N)", "HSE06": 2.17, "HISS": 2.42, "r²SCAN": 2.14, "r²SCAN+rVV10": 2.14, "RPBE": 1.9}, {"member": "at a depth of 5.0 Å (O244, which was bonded to three O and one N)", "HSE06": 2.26, "HISS": 2.53, "r²SCAN": 2.2, "r²SCAN+rVV10": 2.19, "RPBE": 1.9}], "agreement": {"margin": 0.05, "all methods": {"on_each_member's_sign": {"agree": 4, "disagree": 0}, "on_each_pair's_order": {"agree": 5, "disagree": 0, "too_close_to_tell": 1}}, "HISS against HSE06": {"on_each_member's_sign": {"agree": 4, "disagree": 0}, "on_each_pair's_order": {"agree": 6, "disagree": 0}, "mean_difference": 0.265, "mean_absolute_difference_as_percent_of_the_mean_size": 13.2, "mean_absolute_difference_in_changes_between_members_as_percent_of_their_mean_size": 3.1}, "r²SCAN against HSE06": {"on_each_member's_sign": {"agree": 4, "disagree": 0}, "on_each_pair's_order": {"agree": 6, "disagree": 0}, "mean_difference": -0.0675, "mean_absolute_difference_as_percent_of_the_mean_size": 3.4, "mean_absolute_difference_in_changes_between_members_as_percent_of_their_mean_size": 13.0}, "r²SCAN+rVV10 against HSE06": {"on_each_member's_sign": {"agree": 4, "disagree": 0}, "on_each_pair's_order": {"agree": 5, "disagree": 0, "too_close_to_tell": 1}, "mean_difference": -0.0825, "mean_absolute_difference_as_percent_of_the_mean_size": 4.1, "mean_absolute_difference_in_changes_between_members_as_percent_of_their_mean_size": 18.2}, "RPBE against HSE06": {"on_each_member's_sign": {"agree": 4, "disagree": 0}, "on_each_pair's_order": {"agree": 5, "disagree": 0, "too_close_to_tell": 1}, "mean_difference": -0.3, "mean_absolute_difference_as_percent_of_the_mean_size": 15.0, "mean_absolute_difference_in_changes_between_members_as_percent_of_their_mean_size": 14.6}}}, {"quantity": "the reaction energy, in eV", "methods_and_checks": ["Plane-wave PAW DFT, with waves that fade out about a cutoff of 510 eV and end at 561, the one k-point (¼, ¼, ¼) and 0.01 eV of Gaussian smearing. A learned potential proposed each route, and r²SCAN and HSE06 each relaxed its ends and its elastic band, unless a member's note says otherwise. The other hybrids are single points on HSE06's path, and the other functionals on r²SCAN's. Each member has its own lowest route, so the partner atoms can differ, as well as what the series changes. A route has a start and an end. Each is this route's own local minimum, with the reactants or the products side by side, and their lowest form can lie well under it. A site alone was relaxed once from the clean stack's structure, with no search for lower forms. Against 10 measured activation energies of H₂'s reaction with dangling bonds and of the H's loss, with zero-point terms, HSE06 was 0.35 eV off on average (16% of their size). That missed our marks, but beat predicting no change between like cases. The others' mean misses were: HISS 0.36 eV (17%), r²SCAN 0.39 eV (18%). At the Si and Ge of a channel, its barriers counted from H₂ in the gas were on average 0.33 eV too low (21%), and its energies to free an H atom 0.48 eV too high (18%). Some of the measured barriers count from H₂ dissolved in the oxide, which could move that first error by 0.1 eV (6%) either way. Those are all in Si, SiGe, SiC or SiO₂, and no other material's, passivant's or step's energy was checked."], "members": [{"member": "at a depth of -1.1 Å (O202, which was bonded to two O and two Si)", "HSE06": 0.16, "HISS": 0.04, "r²SCAN": 0.2, "r²SCAN+rVV10": 0.23, "RPBE": 0.36}, {"member": "at a depth of 0.2 Å (O235, which was bonded to four O)", "note": "In HSE06 and r²SCAN the program warned that an end may lie above its minimum, which would make the barrier from it too low. In HSE06 the path passes a well of at least 0.20 eV, so it is more than one step, and only one of its tops was climbed. In HSE06 the path dips at least 0.11 eV under its start on that side of the top, so the barrier from that dip is higher.", "HSE06": -0.35, "HISS": -0.46, "r²SCAN": -0.34, "r²SCAN+rVV10": -0.31, "RPBE": -0.19}, {"member": "at a depth of 1.2 Å (O201, which was bonded to three O and one N)", "HSE06": 0.19, "HISS": 0.03, "r²SCAN": 0.19, "r²SCAN+rVV10": 0.2, "RPBE": 0.61}, {"member": "at a depth of 5.0 Å (O244, which was bonded to three O and one N)", "HSE06": 0.15, "HISS": -0.01, "r²SCAN": 0.15, "r²SCAN+rVV10": 0.17, "RPBE": 0.67}], "agreement": {"margin": 0.05, "all methods": {"on_each_member's_sign": {"agree": 1, "disagree": 0, "too_close_to_tell": 3}, "on_each_pair's_order": {"agree": 3, "disagree": 1, "too_close_to_tell": 2}}, "HISS against HSE06": {"on_each_member's_sign": {"agree": 1, "disagree": 0, "too_close_to_tell": 3}, "on_each_pair's_order": {"agree": 3, "disagree": 0, "too_close_to_tell": 3}, "mean_difference": -0.138, "mean_absolute_difference_as_percent_of_the_mean_size": 64.7, "mean_absolute_difference_in_changes_between_members_as_percent_of_their_mean_size": 11.7}, "r²SCAN against HSE06": {"on_each_member's_sign": {"agree": 4, "disagree": 0}, "on_each_pair's_order": {"agree": 3, "disagree": 0, "too_close_to_tell": 3}, "mean_difference": 0.0125, "mean_absolute_difference_as_percent_of_the_mean_size": 5.9, "mean_absolute_difference_in_changes_between_members_as_percent_of_their_mean_size": 8.0}, "r²SCAN+rVV10 against HSE06": {"on_each_member's_sign": {"agree": 4, "disagree": 0}, "on_each_pair's_order": {"agree": 3, "disagree": 0, "too_close_to_tell": 3}, "mean_difference": 0.035, "mean_absolute_difference_as_percent_of_the_mean_size": 16.5, "mean_absolute_difference_in_changes_between_members_as_percent_of_their_mean_size": 12.3}, "RPBE against HSE06": {"on_each_member's_sign": {"agree": 4, "disagree": 0}, "on_each_pair's_order": {"agree": 3, "disagree": 0, "too_close_to_tell": 3}, "mean_difference": 0.325, "mean_absolute_difference_as_percent_of_the_mean_size": 152.9, "mean_absolute_difference_in_changes_between_members_as_percent_of_their_mean_size": 79.8}}}, {"quantity": "the top's height over the separated reactants, with the site neutral, any molecule in the gas and any carrier at the band edge of Si, in eV", "methods_and_checks": ["Plane-wave PAW DFT, with waves that fade out about a cutoff of 510 eV and end at 561, the one k-point (¼, ¼, ¼) and 0.01 eV of Gaussian smearing. A learned potential proposed each route, and r²SCAN and HSE06 each relaxed its ends and its elastic band, unless a member's note says otherwise. The other hybrids are single points on HSE06's path, and the other functionals on r²SCAN's. Each member has its own lowest route, so the partner atoms can differ, as well as what the series changes. A route has a start and an end. Each is this route's own local minimum, with the reactants or the products side by side, and their lowest form can lie well under it. A site alone was relaxed once from the clean stack's structure, with no search for lower forms. Against 10 measured activation energies of H₂'s reaction with dangling bonds and of the H's loss, with zero-point terms, HSE06 was 0.35 eV off on average (16% of their size). That missed our marks, but beat predicting no change between like cases. The others' mean misses were: HISS 0.36 eV (17%), r²SCAN 0.39 eV (18%). At the Si and Ge of a channel, its barriers counted from H₂ in the gas were on average 0.33 eV too low (21%), and its energies to free an H atom 0.48 eV too high (18%). Some of the measured barriers count from H₂ dissolved in the oxide, which could move that first error by 0.1 eV (6%) either way. Those are all in Si, SiGe, SiC or SiO₂, and no other material's, passivant's or step's energy was checked."], "members": [{"member": "at a depth of -1.1 Å (O202, which was bonded to two O and two Si)", "HSE06": 2.49, "HISS": 2.59, "r²SCAN": 2.36, "r²SCAN+rVV10": 2.26, "RPBE": 2.71}, {"member": "at a depth of 0.2 Å (O235, which was bonded to four O)", "note": "In HSE06 and r²SCAN the program warned that an end may lie above its minimum, which would make the barrier from it too low. In HSE06 the path passes a well of at least 0.20 eV, so it is more than one step, and only one of its tops was climbed. In HSE06 the path dips at least 0.11 eV under its start on that side of the top, so the barrier from that dip is higher.", "HSE06": 2.18, "HISS": 2.3, "r²SCAN": 2.07, "r²SCAN+rVV10": 1.98, "RPBE": 2.35}, {"member": "at a depth of 1.2 Å (O201, which was bonded to three O and one N)", "HSE06": 2.43, "HISS": 2.5, "r²SCAN": 2.35, "r²SCAN+rVV10": 2.27, "RPBE": 2.74}, {"member": "at a depth of 5.0 Å (O244, which was bonded to three O and one N)", "HSE06": 2.42, "HISS": 2.51, "r²SCAN": 2.32, "r²SCAN+rVV10": 2.23, "RPBE": 2.66}], "agreement": {"margin": 0.05, "all methods": {"on_each_member's_sign": {"agree": 4, "disagree": 0}, "on_each_pair's_order": {"agree": 3, "disagree": 0, "too_close_to_tell": 3}}, "HISS against HSE06": {"on_each_member's_sign": {"agree": 4, "disagree": 0}, "on_each_pair's_order": {"agree": 5, "disagree": 0, "too_close_to_tell": 1}, "mean_difference": 0.095, "mean_absolute_difference_as_percent_of_the_mean_size": 4.0, "mean_absolute_difference_in_changes_between_members_as_percent_of_their_mean_size": 17.0}, "r²SCAN against HSE06": {"on_each_member's_sign": {"agree": 4, "disagree": 0}, "on_each_pair's_order": {"agree": 3, "disagree": 0, "too_close_to_tell": 3}, "mean_difference": -0.105, "mean_absolute_difference_as_percent_of_the_mean_size": 4.4, "mean_absolute_difference_in_changes_between_members_as_percent_of_their_mean_size": 17.0}, "r²SCAN+rVV10 against HSE06": {"on_each_member's_sign": {"agree": 4, "disagree": 0}, "on_each_pair's_order": {"agree": 3, "disagree": 0, "too_close_to_tell": 3}, "mean_difference": -0.195, "mean_absolute_difference_as_percent_of_the_mean_size": 8.2, "mean_absolute_difference_in_changes_between_members_as_percent_of_their_mean_size": 23.4}, "RPBE against HSE06": {"on_each_member's_sign": {"agree": 4, "disagree": 0}, "on_each_pair's_order": {"agree": 3, "disagree": 0, "too_close_to_tell": 3}, "mean_difference": 0.235, "mean_absolute_difference_as_percent_of_the_mean_size": 9.9, "mean_absolute_difference_in_changes_between_members_as_percent_of_their_mean_size": 46.8}}}]}